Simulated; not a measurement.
{"case": "Al in place of Ge or Si at the interface of SiO₂ on Si₀.₅Ge₀.₅(001)", "method": "The results below are calculated by density functional theory, and not measured. Each follows the name of its functional. The learned potential PET-MAD relaxed 352 starting structures. From its lowest and displacements of the best, r²SCAN in our DFT code (PAW, 500 eV, Gaussian smearing of 0.1 eV) relaxed 29 to 0.02 eV/Å on a shifted 3×3 k-mesh, and gave the listed sites' values on 5×5. The slab has a dipole correction. Its two ends are held, at the distance that PET-MAD's relaxation or else the clean cell gave, unless r²SCAN's stress across it was over 0.3 GPa and so reset that. HSE06, also in our DFT code, ran on the whole cell at r²SCAN's structures. Its value is its difference from r²SCAN on 3×3, added to r²SCAN's. Taking that on 2×2 instead moves the energies and shifts that are given by up to 0.03 eV. For the lower density, only each region's lowest site, and any undistorted rival of a distorted one, were relaxed again by r²SCAN in a wider cell, with spin where they had it and values on 3×3. The meshes leave a change of under about 0.03 eV between the densities unresolved. A site has spin only where a moment is given. Nothing has spin–orbit coupling.", "check_against_measurements": "This method failed its check against measurements: at Si/SiO₂, r²SCAN missed six segregation energies from silicon's interior by 0.46 eV (root mean square), binding all five donors and acceptors 0.4 to 0.5 eV too weakly, and HSE06 did no better. Four energies that involve the oxide's interior put the dopant 2.5 to 4.6 eV too high there, and five potential steps missed measured changes in the band offset, mostly at unknown densities of dopant, by 1.06 eV, against 0.64 eV for guessing no change. No measurement tested the offsets themselves, which site is lowest, or any interface but SiO₂ on Si and on SiC.", "numerical_checks": "In 13 cases at insulators, r²SCAN single points in VASP came within 0.06 eV of our DFT code's for one segregation energy each and any shift, and a finer k-mesh moved those by up to 0.03 eV. A longer search found one lower site for that energy, of N by 0.18 eV, and a form of Se in Si that only a dense sheet can take.", "limits": "This is one ordered interface at 0 K, with one dopant atom in each cell. It has no steps, dislocations, vacancies, clusters or second phases, which can dominate a real sample, and nothing tests whether so much of the dopant would dissolve.", "interface": "Calculated figures here are r²SCAN's, unless another method is named. The slab has 30 Å of Si₀.₅Ge₀.₅(001), at r²SCAN's lattice constant (a = 5.549 Å), under 16 Å of SiO₂. The Si₀.₅Ge₀.₅ is an ordered stand-in for the random alloy, in which every atom has two Ge and two Si neighbours. Its top plane was made of pure Si, so that no Ge bonds to O. The oxide is one small network of SiO₄ tetrahedra, of about 2.2 g/cm³ on average, which stands in for the glass but repeats with the cell. The middle of its widest cage is about 3.0 Å from the nearest atom. No bond dangles, and hydrogen closes both outer faces. The cell has four Si atoms that bond both to O and to the semiconductor, with which they are counted. They lie in one plane, and each has two O neighbours. Two O atoms each bridge two of them. It is from 144 networks that were annealed by switching bonds under a model of springs. Of the denser ones, the learned potential PET-MAD picked and annealed four of low energy, and r²SCAN's energies chose among those. A real interface has many local structures, and this is only one. It was relaxed in r²SCAN with its top free, and its outer atoms at both ends are held from then on. Two dozen coolings of 3 ps with PET-MAD, which began at 700 to 1900 K, all returned to it.", "definitions": "The segregation energy is that of the cell with Al on the lowest site found at the interface, less that with it on the lowest found in one side's interior, both in place of Ge or Si. It is negative where the dopant prefers the interface, which reaches from about 3.9 Å under the boundary to 3.4 Å over it. The boundary is the height at which Si₀.₅Ge₀.₅, below, meets SiO₂. The energies in sites count from that lowest site at the interface. Every cell is neutral and has one dopant, so in an interior too the dopants form a sheet. Its carriers can pass to the other side, 1 to 2 nm away, so that reference isn't a bulk crystal's at a set Fermi level. The shift, or potential step, is the rise that the dopant gives to the bands of SiO₂ against those of Si₀.₅Ge₀.₅, from the electrostatic potential at each side's deep atoms. Al was also tried in place of O or as an interstitial, with DFT only where the potential put that near the lowest. Sites that replace different atoms are compared at the chemical potentials that the crystals Si, Ge and SiO₂ set, which is the oxygen-poor limit, with silica or germania in the quartz form.", "warnings": ["Some of these results are doubtful; see the notes after them."], "dopant_density_in_1e14_per_cm2": 1.62, "segregation_energy_eV": {"from the interior of Si₀.₅Ge₀.₅": {"r2SCAN": -0.97, "HSE06": -0.93}, "from the interior of SiO₂": {"r2SCAN": null, "HSE06": null}}, "potential_step_eV": {"r2SCAN": 0.64, "HSE06": 0.61}, "lowest_site_at_the_interface": {"relaxed_in": "r2SCAN", "place": "the first atomic layer of Si₀.₅Ge₀.₅", "sort": "in place of Si", "height_over_the_boundary_A": -0.2, "neighbours": "2 O at 1.71 to 1.73 Å, 1 Ge at 2.52 Å and 1 Si at 2.55 Å", "replaces_atom": 3}, "partition_energy_eV": {"inside SiO₂ less inside Si₀.₅Ge₀.₅": {"r2SCAN": null, "HSE06": null}}, "at_a_lower_density_in_r2SCAN": {"dopant_density_in_1e14_per_cm2": 0.81, "segregation_energy_eV": {"from the interior of Si₀.₅Ge₀.₅": -0.91, "from the interior of SiO₂": null}, "potential_step_eV": 0.44, "neighbours_at_the_interface": "2 O at 1.72 to 1.74 Å, 1 Ge at 2.49 Å and 1 Si at 2.51 Å"}, "sites": [{"relaxed_in": "r2SCAN", "place": "the interior of Si₀.₅Ge₀.₅", "sort": "in place of Ge", "height_over_the_boundary_A": -14.3, "neighbours": "2 Si at 2.42 Å and 2 Ge at 2.43 to 2.44 Å", "replaces_atom": 41, "counts_as_the_interface": false, "energy_eV": {"r2SCAN": 1.01}}, {"relaxed_in": "r2SCAN", "place": "the interior of Si₀.₅Ge₀.₅", "sort": "in place of Si", "height_over_the_boundary_A": -12.9, "neighbours": "2 Si at 2.42 to 2.43 Å and 2 Ge at 2.44 Å", "replaces_atom": 40, "counts_as_the_interface": false, "energy_eV": {"r2SCAN": 0.97, "HSE06": 0.93}}, {"relaxed_in": "r2SCAN", "place": "the sixth atomic layer of Si₀.₅Ge₀.₅", "sort": "in place of Si", "height_over_the_boundary_A": -7.4, "neighbours": "2 Si at 2.42 to 2.43 Å and 2 Ge at 2.43 to 2.45 Å", "replaces_atom": 21, "counts_as_the_interface": false, "energy_eV": {"r2SCAN": 0.94}, "raises_the_upper_ends_levels_against_the_lowers_by_eV": {"r2SCAN": 0.1}}, {"relaxed_in": "r2SCAN", "place": "the third atomic layer of Si₀.₅Ge₀.₅", "sort": "in place of Si", "height_over_the_boundary_A": -3.1, "neighbours": "2 Ge at 2.42 to 2.49 Å and 2 Si at 2.43 to 2.47 Å", "replaces_atom": 12, "counts_as_the_interface": true, "energy_eV": {"r2SCAN": 0.85}, "potential_step_eV": {"r2SCAN": 0.43}}, {"relaxed_in": "r2SCAN", "place": "the first atomic layer of Si₀.₅Ge₀.₅", "sort": "in place of Si", "height_over_the_boundary_A": -0.4, "neighbours": "2 O at 1.69 to 1.71 Å, 1 Ge at 2.51 Å and 1 Si at 2.52 Å", "replaces_atom": 1, "counts_as_the_interface": true, "energy_eV": {"r2SCAN": 0.29}, "potential_step_eV": {"r2SCAN": 0.89}}, {"relaxed_in": "r2SCAN", "place": "the first atomic layer of Si₀.₅Ge₀.₅", "sort": "in place of Si", "height_over_the_boundary_A": -0.3, "neighbours": "2 O at 1.71 to 1.72 Å, 1 Ge at 2.52 Å and 1 Si at 2.57 Å", "replaces_atom": 4, "counts_as_the_interface": true, "energy_eV": {"r2SCAN": 0.09, "HSE06": 0.09}, "potential_step_eV": {"r2SCAN": 0.7, "HSE06": 0.67}}, {"relaxed_in": "r2SCAN", "place": "the first atomic layer of Si₀.₅Ge₀.₅", "sort": "in place of Si", "height_over_the_boundary_A": -0.3, "neighbours": "2 O at 1.70 to 1.71 Å, 1 Ge at 2.51 Å and 1 Si at 2.53 Å", "replaces_atom": 2, "counts_as_the_interface": true, "energy_eV": {"r2SCAN": 0.24}, "potential_step_eV": {"r2SCAN": 0.84}}, {"relaxed_in": "r2SCAN", "place": "the first atomic layer of Si₀.₅Ge₀.₅", "sort": "in place of Si", "height_over_the_boundary_A": -0.2, "neighbours": "2 O at 1.71 to 1.73 Å, 1 Ge at 2.52 Å and 1 Si at 2.55 Å", "replaces_atom": 3, "counts_as_the_interface": true, "energy_eV": {"r2SCAN": 0.0, "HSE06": 0.0}, "potential_step_eV": {"r2SCAN": 0.64, "HSE06": 0.61}}, {"relaxed_in": "r2SCAN", "place": "the interior of SiO₂", "sort": "in place of Si", "height_over_the_boundary_A": 6.3, "neighbours": "4 O at 1.72 to 1.74 Å", "replaces_atom": 112, "moment_muB": {"r2SCAN": 0.5}, "counts_as_the_interface": false, "energy_eV": {"r2SCAN": 2.05}, "raises_the_upper_ends_levels_against_the_lowers_by_eV": {"r2SCAN": 3.07}}, {"relaxed_in": "r2SCAN", "place": "the interior of SiO₂", "sort": "in place of Si", "height_over_the_boundary_A": 6.5, "neighbours": "4 O at 1.73 to 1.76 Å", "replaces_atom": 99, "moment_muB": {"r2SCAN": 0.5}, "counts_as_the_interface": false, "energy_eV": {"r2SCAN": 2.12}, "raises_the_upper_ends_levels_against_the_lowers_by_eV": {"r2SCAN": 2.93}}], "change_in_an_electrons_potential_energy": {"about": "In r²SCAN, with the dopant on that lowest site: the median over the other atoms in slices of 4 Å, against the deep atoms of Si₀.₅Ge₀.₅.", "height_over_the_boundary_A": [-29, -25, -22, -18, -14, -10, -6, -2, 2, 6, 10, 14], "eV": [-0.01, -0.01, 0.0, 0.01, 0.03, 0.08, 0.18, 0.35, 0.67, 0.64, 0.64, 0.64]}, "why_null": ["For r²SCAN's segregation energy from SiO₂, HSE06's segregation energy from SiO₂, r²SCAN's partition energy, HSE06's partition energy and the lower density's energy from SiO₂: inside SiO₂ the dopant trades charge with Si₀.₅Ge₀.₅, so that its energy there is largely that of charging the slab, and depends on its depth."], "structures": {"about": "Cartesian positions in Å, both relaxed in r²SCAN. The doped one has the lowest site at the interface, and began from PET-MAD's relaxed structure. Atoms count from 1.", "cell": [[7.8476, 0.0, 0.0], [0.0, 7.8476, 0.0], [0.0, 0.0, 60.2923]], "boundary_z": 37.01, "held_atoms": [81, 82, 83, 84, 85, 86, 87, 88, 89, 90, 91, 92, 93, 94, 95, 96, 100, 104, 105, 116, 118, 119, 120, 121, 128, 129, 136, 147, 151, 164], "clean": ["Si 3.935 1.485 36.465", "Si 3.934 6.178 36.492", "Si 0.022 1.631 36.516", "Si 7.799 6.354 36.513", "Si 5.907 1.876 35.210", "Ge 5.880 5.977 35.155", "Ge 1.969 1.931 35.192", "Si 1.937 5.871 35.258", "Ge 5.925 3.896 33.881", "Si 5.856 0.029 33.719", "Ge 1.991 7.792 33.775", "Si 1.926 3.933 33.876", "Ge 3.903 3.900 32.489", "Si 3.929 0.024 32.372", "Ge 7.838 7.802 32.385", "Si 0.021 3.930 32.461", "Si 3.930 1.968 31.041", "Ge 3.905 5.878 31.046", "Ge 7.832 1.985 31.045", "Si 0.022 5.831 31.035", "Si 5.863 1.946 29.663", "Ge 5.907 5.883 29.653", "Ge 1.979 1.999 29.646", "Si 1.946 5.841 29.654", "Ge 5.908 3.891 28.256", "Si 5.863 0.013 28.283", "Ge 1.985 7.820 28.283", "Si 1.940 3.941 28.245", "Ge 3.904 3.894 26.869", "Si 3.944 0.013 26.889", "Ge 7.826 7.821 26.893", "Si 0.017 3.939 26.867", "Si 3.944 1.930 25.491", "Ge 3.903 5.905 25.492", "Ge 7.826 1.972 25.492", "Si 0.017 5.866 25.491", "Si 5.866 1.933 24.104", "Ge 5.906 5.907 24.102", "Ge 1.983 1.974 24.104", "Si 1.941 5.864 24.106", "Ge 5.907 3.897 22.720", "Si 5.865 0.016 22.711", "Ge 1.983 7.820 22.713", "Si 1.941 3.939 22.720", "Ge 3.901 3.898 21.332", "Si 3.943 0.016 21.325", "Ge 7.826 7.822 21.326", "Si 0.019 3.939 21.331", "Si 3.942 1.939 19.941", "Ge 3.902 5.902 19.941", "Ge 7.826 1.980 19.941", "Si 0.019 5.861 19.941", "Si 5.865 1.939 18.554", "Ge 5.906 5.903 18.552", "Ge 1.982 1.981 18.552", "Si 1.941 5.862 18.554", "Ge 5.907 3.898 17.164", "Si 5.864 0.017 17.167", "Ge 1.983 7.822 17.166", "Si 1.940 3.941 17.165", "Ge 3.901 3.900 15.779", "Si 3.943 0.017 15.777", "Ge 7.824 7.824 15.780", "Si 0.019 3.941 15.776", "Si 3.941 1.941 14.391", "Ge 3.903 5.904 14.390", "Ge 7.827 1.979 14.390", "Si 0.017 5.865 14.391", "Si 5.864 1.942 13.008", "Ge 5.907 5.904 12.999", "Ge 1.983 1.980 12.999", "Si 1.940 5.866 13.008", "Ge 5.915 3.896 11.613", "Si 5.855 0.023 11.621", "Ge 1.991 7.820 11.613", "Si 1.932 3.947 11.621", "Ge 3.897 3.902 10.248", "Si 3.947 0.019 10.216", "Ge 7.821 7.825 10.248", "Si 0.023 3.943 10.216", "Si 3.924 1.962 8.850", "Ge 3.924 5.886 8.850", "Ge 0.000 1.962 8.850", "Si 0.000 5.886 8.850", "Si 5.886 1.962 7.463", "Ge 5.886 5.886 7.463", "Ge 1.962 1.962 7.463", "Si 1.962 5.886 7.463", "H 5.886 0.808 6.528", "H 5.886 3.116 6.528", "H 5.886 4.697 6.500", "H 5.886 7.075 6.500", "H 1.962 3.151 6.500", "H 1.962 0.773 6.500", "H 1.962 7.040 6.528", "H 1.962 4.732 6.528", "Si 3.317 4.917 39.231", "Si 2.543 6.625 47.849", "Si 4.702 6.402 43.521", "Si 1.276 5.886 52.466", "Si 2.407 2.810 44.075", "Si 6.101 1.882 45.882", "Si 5.127 5.834 49.516", "Si 1.563 0.877 51.573", "Si 4.183 4.765 52.261", "Si 7.362 7.456 44.523", "Si 4.293 2.177 39.441", "Si 2.154 5.763 45.045", "Si 3.389 7.517 41.107", "Si 3.296 1.524 46.653", "Si 0.172 6.763 49.862", "Si 5.273 3.320 43.318", "Si 0.854 0.900 42.207", "Si 5.178 2.858 48.457", "Si 0.302 4.100 38.575", "Si 4.535 1.782 51.199", "Si 6.879 2.539 40.665", "H 0.487 5.499 53.637", "H 5.272 0.819 52.019", "H 4.815 5.151 53.525", "H 0.978 2.011 52.295", "O 3.849 2.551 43.381", "O 1.325 2.146 43.108", "O 6.036 3.032 44.728", "O 1.849 4.416 38.824", "O 2.557 5.582 46.606", "O 3.882 6.501 48.743", "O 3.007 1.284 50.965", "O 4.755 5.722 51.084", "O 6.176 2.803 42.092", "O 2.504 0.290 47.296", "O 5.855 1.844 39.630", "O 2.329 2.160 45.544", "O 5.380 4.380 48.894", "O 4.597 7.319 42.179", "O 0.367 5.742 51.118", "O 0.260 1.508 40.841", "O 7.404 3.920 40.001", "O 7.552 0.121 43.010", "O 7.289 0.845 45.562", "O 0.726 6.501 44.964", "O 0.561 0.410 50.374", "O 3.892 2.276 37.886", "O 5.930 6.730 44.507", "O 3.322 6.622 44.335", "O 2.057 4.368 44.255", "O 1.745 7.447 52.578", "O 3.289 6.204 40.185", "O 1.200 6.335 48.694", "O 6.322 2.523 47.353", "O 2.573 4.925 52.368", "O 7.542 5.377 37.798", "O 0.031 0.067 37.059", "O 2.003 7.670 41.910", "O 5.282 1.914 49.764", "O 6.485 6.703 49.354", "O 0.110 2.722 37.735", "O 4.013 3.675 40.016", "O 3.507 1.010 40.217", "O 4.687 1.076 45.939", "O 4.097 5.304 37.863", "O 3.887 7.760 36.923", "O 4.933 4.870 43.086", "O 4.521 3.218 51.947", "O 3.714 2.624 47.778"], "doped": ["Si 3.916 1.511 36.423", "Si 3.912 6.183 36.402", "Al 0.073 1.597 36.737", "Si 7.759 6.251 36.507", "Si 5.926 1.910 35.173", "Ge 5.869 5.964 35.078", "Ge 1.954 1.940 35.092", "Si 1.900 5.840 35.192", "Ge 5.903 3.891 33.808", "Si 5.845 0.055 33.698", "Ge 1.977 7.781 33.732", "Si 1.929 3.926 33.788", "Ge 3.900 3.896 32.387", "Si 3.925 0.018 32.313", "Ge 7.823 7.810 32.327", "Si 0.007 3.931 32.383", "Si 3.921 1.954 30.966", "Ge 3.901 5.885 30.968", "Ge 7.820 1.984 30.974", "Si 0.009 5.839 30.968", "Si 5.855 1.939 29.585", "Ge 5.902 5.887 29.573", "Ge 1.967 1.992 29.570", "Si 1.936 5.849 29.582", "Ge 5.898 3.888 28.182", "Si 5.856 0.012 28.199", "Ge 1.975 7.819 28.201", "Si 1.931 3.943 28.177", "Ge 3.894 3.894 26.795", "Si 3.934 0.013 26.808", "Ge 7.818 7.819 26.809", "Si 0.009 3.938 26.793", "Si 3.935 1.932 25.411", "Ge 3.895 5.903 25.412", "Ge 7.819 1.974 25.411", "Si 0.010 5.863 25.410", "Si 5.858 1.934 24.022", "Ge 5.898 5.905 24.021", "Ge 1.976 1.975 24.022", "Si 1.934 5.861 24.023", "Ge 5.900 3.897 22.633", "Si 5.858 0.016 22.629", "Ge 1.976 7.820 22.630", "Si 1.934 3.938 22.633", "Ge 3.895 3.897 21.243", "Si 3.936 0.016 21.239", "Ge 7.819 7.821 21.240", "Si 0.013 3.939 21.242", "Si 3.937 1.938 19.850", "Ge 3.896 5.902 19.850", "Ge 7.820 1.979 19.851", "Si 0.013 5.861 19.850", "Si 5.860 1.939 18.461", "Ge 5.901 5.903 18.460", "Ge 1.977 1.980 18.459", "Si 1.936 5.862 18.461", "Ge 5.903 3.898 17.069", "Si 5.860 0.017 17.071", "Ge 1.979 7.822 17.070", "Si 1.936 3.941 17.070", "Ge 3.897 3.900 15.681", "Si 3.939 0.017 15.679", "Ge 7.821 7.824 15.681", "Si 0.016 3.941 15.678", "Si 3.938 1.941 14.290", "Ge 3.901 5.903 14.289", "Ge 7.824 1.979 14.289", "Si 0.014 5.865 14.290", "Si 5.862 1.942 12.904", "Ge 5.904 5.904 12.895", "Ge 1.980 1.980 12.895", "Si 1.938 5.866 12.904", "Ge 5.914 3.896 11.507", "Si 5.854 0.023 11.515", "Ge 1.990 7.820 11.507", "Si 1.930 3.947 11.515", "Ge 3.896 3.902 10.140", "Si 3.946 0.019 10.108", "Ge 7.819 7.826 10.140", "Si 0.022 3.943 10.108", "Si 3.924 1.962 8.739", "Ge 3.924 5.886 8.739", "Ge 0.000 1.962 8.739", "Si 0.000 5.886 8.739", "Si 5.886 1.962 7.352", "Ge 5.886 5.886 7.352", "Ge 1.962 1.962 7.352", "Si 1.962 5.886 7.352", "H 5.886 0.808 6.417", "H 5.886 3.116 6.417", "H 5.886 4.697 6.389", "H 5.886 7.075 6.389", "H 1.962 3.151 6.389", "H 1.962 0.773 6.389", "H 1.962 7.040 6.417", "H 1.962 4.732 6.417", "Si 3.355 5.091 39.210", "Si 2.546 6.618 47.846", "Si 4.697 6.436 43.552", "Si 1.276 5.886 52.466", "Si 2.363 2.821 44.066", "Si 6.081 1.916 45.849", "Si 5.122 5.833 49.514", "Si 1.563 0.877 51.573", "Si 4.183 4.765 52.261", "Si 7.362 7.457 44.537", "Si 4.298 2.289 39.405", "Si 2.132 5.754 45.068", "Si 3.472 7.634 41.126", "Si 3.281 1.522 46.631", "Si 0.172 6.762 49.861", "Si 5.240 3.364 43.295", "Si 0.845 0.874 42.182", "Si 5.159 2.855 48.447", "Si 0.375 4.162 38.668", "Si 4.535 1.782 51.199", "Si 6.883 2.596 40.659", "H 0.487 5.499 53.637", "H 5.272 0.819 52.019", "H 4.815 5.151 53.525", "H 0.978 2.011 52.295", "O 3.810 2.611 43.372", "O 1.306 2.124 43.091", "O 6.008 3.077 44.704", "O 1.799 4.853 38.939", "O 2.565 5.552 46.620", "O 3.881 6.518 48.749", "O 3.007 1.284 50.965", "O 4.755 5.722 51.084", "O 6.111 2.809 42.062", "O 2.505 0.271 47.260", "O 5.881 2.020 39.521", "O 2.303 2.164 45.534", "O 5.350 4.379 48.885", "O 4.609 7.436 42.271", "O 0.367 5.742 51.118", "O 0.191 1.486 40.846", "O 7.481 3.995 40.108", "O 7.591 0.046 43.006", "O 7.276 0.894 45.515", "O 0.717 6.521 45.039", "O 0.559 0.410 50.375", "O 3.843 2.267 37.856", "O 5.928 6.730 44.547", "O 3.301 6.607 44.351", "O 1.983 4.372 44.259", "O 1.745 7.447 52.578", "O 3.573 6.380 40.130", "O 1.201 6.340 48.692", "O 6.296 2.536 47.331", "O 2.573 4.925 52.368", "O 7.431 5.207 37.712", "O 0.038 -0.096 37.075", "O 2.019 7.685 41.823", "O 5.276 1.917 49.759", "O 6.486 6.694 49.351", "O 0.459 2.732 37.958", "O 3.967 3.781 39.942", "O 3.584 1.168 40.302", "O 4.670 1.101 45.896", "O 4.080 5.330 37.777", "O 3.873 7.772 36.801", "O 4.928 4.921 43.050", "O 4.521 3.218 51.947", "O 3.695 2.605 47.773"]}, "notes_on_the_results": {"warnings": ["The doped cell has a partly filled band. So its step includes the band bending in Si₀.₅Ge₀.₅ by any carriers that balance the dopant's charge, and isn't a change in the band offset."]}, "run_times": ["r²SCAN relaxation in our DFT code, 29 runs (165 to 330 atoms): 161 to 1,518 s each on 16 vCPUs (AMD EPYC, Intel Xeon).", "search of the dopant's sites with the learned potential PET-MAD (165 atoms): 1,005 s on 16 vCPUs (AMD EPYC).", "r²SCAN single point in our DFT code, 23 runs (2 to 165 atoms): 6 to 332 s each on 16 vCPUs (AMD EPYC, Intel Xeon).", "run in our DFT code that needed a larger machine, 7 runs (165 atoms): 658 to 1,225 s each on 16 vCPUs (AMD EPYC).", "r²SCAN relaxation in our DFT code, 9 runs (165 to 330 atoms): 346 to 1,159 s each on 32 vCPUs (AMD EPYC).", "r²SCAN single point in our DFT code, 5 runs (165 to 330 atoms): 165 to 678 s each on 32 vCPUs (AMD EPYC).", "HSE06 single point in our DFT code, 4 runs (165 atoms): 211 to 269 s each on 32 vCPUs (AMD EPYC).", "HSE06 single point in our DFT code, 4 runs (165 atoms): 212 to 228 s each on 16 vCPUs (AMD EPYC).", "r²SCAN band edges of a bulk crystal in our DFT code, 2 runs (8 atoms): 5 to 12 s each on 16 vCPUs (AMD EPYC).", "HSE06 band edges of a bulk crystal in our DFT code (8 atoms): 25 s on 16 vCPUs (AMD EPYC)."]}